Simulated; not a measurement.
{"formula": "Sr2PtSbO6", "space_group": "C2/m", "property": "altermagnetism and spin splitting", "method": {"name": "r²SCAN", "program": "dft", "known_error": "Its classing of a given order agreed with a second analysis for all 137 antiferromagnets in our tests, so it is as sure as the calculated order and structure."}, "notes": ["The values leave out spin–orbit coupling.", "The remaining notes are on the crystal's structure and ground state.", "With spin–orbit coupling a gap in r²SCAN is usually too narrow, so it needn't be nearer the real one than the gap without.", "The magnetic orders were compared without spin–orbit coupling, which is strong on Pt, and can change which is lowest.", "r²SCAN can choose the wrong magnetic order, or give one to a crystal that really has none."], "caution": "The crystal's structure or ground state is in some doubt; see the notes after the results.", "values": {"is_altermagnet": false, "largest_spin_moment_within_a_sphere_μB": 0.39}, "structure": {"cell": {"a": 11.077, "b": 5.426, "c": 4.98, "beta": 109.61}, "sites": [["Sr", "4i", 0.2324, 0, 0.7151], ["Pt", "2a", 0, 0, 0], ["Sb", "2d", 0, 0.5, 0.5], ["O", "4i", 0.3261, 0, 0.2334], ["O", "8j", 0.073, 0.2468, 0.2952]], "relaxed_in": "r²SCAN", "starting_structure": "a calculated one from the Alexandria database"}, "ground_state": {"method": "r²SCAN", "program": "dft", "energy_above_hull_meV_per_atom": 64, "magnetic_order": "antiferromagnetic"}, "notes_on_the_results": {"notes": ["In the calculated order, spins are opposed in all of the Pt–Pt pairs at 4.98 Å and in all at 5.43 Å. The real crystal's pattern can be another.", "It isn't an altermagnet, since a translation takes one spin's atoms to the other's, which makes the two spins' bands the same at every k-point. None of the orders that were searched is one.", "The remaining notes are on the crystal's structure and ground state.", "Without a U, the gap in r²SCAN of a compound with moments on an open d shell can be several times too narrow."]}}